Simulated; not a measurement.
{"fragment": "NH3", "formula": "H3N", "covered_by": "Br*, 8 in the cell, or 7.2 a nm²", "face": "Mo(321)", "about": "Part of a network of reactions for the thermal atomic layer deposition of Mo on itself. The slab was cut from the crystal at rev-vdW-DF2's lattice (a = 3.149 Å), and is 8.2 Å thick, with its lowest 45% of atoms held. It has narrow (110) terraces, between close-packed steps. In rev-vdW-DF2's tests of this slab with Cl, CO and an adatom, a finer k-mesh than the energies' moved an energy of adsorption by up to 0.02 eV (0.9%), a wider cell (where the site was the same) by 0.010 eV (0.5%), and more held layers by 0.007 eV (0.4%), where the percentages are of those energies' mean size.", "method": "Plane-wave PAW DFT in our DFT code. rev-vdW-DF2 made the structures and vibrations, from starts that learned potentials proposed, and r²SCAN+rVV10, optB88-vdW and RPBE are single points on those structures. optB88-vdW is close kin to rev-vdW-DF2, so their agreement shows little. RPBE has no dispersion, so it binds large fragments too weakly, to the slab and to each other. A star marks what is adsorbed. Energies are electronic, with no zero-point energy unless they say so. PET-MAD ran with D3 dispersion. The slab is Mo66, with its lowest 30 atoms held, in a cell of 1.11 nm² by 25 Å, with a dipole correction. Its k-mesh is 2×2 shifted for structures and 3×3 for energies, which are extrapolated from a Gaussian smearing of 0.2 eV. Each energy had a search for lower electronic states. rev-vdW-DF2's also tested for a magnet, and the other methods have spin only where it found one. In a bond or a structure the slab's atoms are marked (s) and the layer's (l), and z is from the slab's highest atom under the layer alone. Atoms count as bonded within 1.22 times the sum of their covalent radii plus 0.1 Å, and hollows of different stacking aren't told apart. Wavenumbers are with the slab held still, so by the reduced mass the stretch of a bond to one of its atoms is too low, by up to about half where that atom is much the lighter. The layer is held still too, so the stretch of a heavy atom's bond to one of its light atoms can be several times too low. The layer's copies are spectators, and whatever the equation names is added to them. Every structure has that same count, which stay whole on the slab but are arranged anew, and its energy is taken against the layer alone, as its own search arranged it, which needn't be the lowest way. What is added can squeeze the spectators into the rest of a small cell, which can cost more than on a wide face at this coverage. Only a metal atom that is added, bare or in a complex, may bond to spectators, and not if one of its ligands is their like. Any other bond to one counts as another species, and so as another step. Whether such a layer would form, or last at a process's temperature, isn't tested here.", "the_layer_alone_in_rev-vdW-DF2": {"copies_by_their_bonds": {"Br to 3 Mo": 5, "Br to 2 Mo": 3}}, "known_errors": ["Against 9 binding energies of H, O and small molecules on Ru, Rh and Ir, derived from measurements, the mean absolute error was 0.33 eV (29% of the mean size) in rev-vdW-DF2, 0.49 (43%) in r²SCAN+rVV10, 0.33 (29%) in optB88-vdW and 0.29 (25%) in RPBE. In rev-vdW-DF2, all of them were too strong. RPBE's error is mostly that of NH₃ and two alkanes, which it binds too weakly or not at all. In rev-vdW-DF2, 7 differences between them of over 0.2 eV (0.61 on average) were 25% off, and 100% had the right sign. So rev-vdW-DF2 missed our pass mark (0.2 eV and 25%, with differences under 50% off and 85% right in sign). Trends between faces are barely tested. No measured case had a halogen, a precursor or a large ligand, or was on Mo or a compound.", "That check is of clean faces. Among spectators only two values were checked, water's binding among O on Ru and CO's barrier to burning among O on Rh (with 0.44 of a layer, against the measured 0.5), and the mean absolute error was 0.18 eV (20% of the mean size) in rev-vdW-DF2, 0.33 (37%) in r²SCAN+rVV10, 0.18 (21%) in optB88-vdW and 0.27 (30%) in RPBE. These are too few for a pass.", "A lower arrangement may exist. A fragment that is no step's reactant has seldom had such a start.", "Of 161 random states and tops on covered faces, a search twice as long from another seed found one lower by over 0.1 eV for 29 (18%), by 1.12 eV at most, and only a higher one for 25. It found one for 1 of the 2 that had none.", "In 14 random cases with no spin in the narrower cells, VASP's r²SCAN+rVV10 gave the saddles' heights over their two ends within 0.008 eV of this program's on average (1.0% of their mean size), and 0.04 eV at worst."], "search": "The learned potential PET-MAD relaxed 68 starts, and then 32 changes to the lowest. Another learned potential relaxed the lowest again. DFT relaxed 4 of the proposed structures.", "reaction": "NH3(g) → NH3*", "its_energy_eV": {"covered": {"rev-vdW-DF2": -1.07, "r²SCAN+rVV10": -1.21, "optB88-vdW": -1.1, "RPBE": -0.4, "range": "0.81 eV, 86% of their mean size (0.14 eV without RPBE)", "signs": "agree"}, "clean": {"rev-vdW-DF2": -1.19, "r²SCAN+rVV10": -1.3, "optB88-vdW": -1.19, "RPBE": -0.76}}, "rise_from_the_clean_face_eV": {"rev-vdW-DF2": 0.12, "r²SCAN+rVV10": 0.08, "optB88-vdW": 0.09, "RPBE": 0.36, "range": "0.28 eV, 172% of their mean size (0.04 eV without RPBE)", "signs": "agree"}, "in_rev-vdW-DF2": {"bonded": "N to 1 Mo", "bonded_on_the_clean_face": "N to 1 Mo", "bonds_to_the_slab_Å": {"N1–Mo(s)": [2.29]}, "own_bonds_Å": {"N1–H2": 1.03, "N1–H3": 1.03, "N1–H4": 1.03}, "bader_charge_e": 0.07, "bader_charges_e": {"N1": -1.08, "H2": 0.38, "H3": 0.39, "H4": 0.38}, "work_function_eV": {"the_layer_alone": 4.8, "with_it": 4.58}, "wavenumbers_cm-1": "166 192 210 334 584 616 1194 1560 1572 3292 3394 3403", "to_the_nearest_spectators_Å": ["H3–Br(l) 2.79", "H2–Br(l) 2.88", "N1–Br(l) 3.25"], "structure_Å": "N1 0.00 0.00 1.34; H2 0.58 0.52 2.02; H3 -0.99 0.12 1.60; H4 0.21 -1.00 1.45; Mo(s) 0.42 0.69 -0.80; Br(l) -3.12 -1.58 2.17; Br(l) 2.54 2.61 2.23; Br(l) -0.92 3.09 1.69"}, "run_times": ["a search for a fragment's layers with the learned potential PET-MAD (80 atoms): 1,200 s on 16 vCPUs (AMD EPYC).", "anneals by molecular dynamics, and relaxations with a learned potential, and not DFT (74 atoms): 99 s on one shared H100.", "relaxations with a learned potential, and not DFT, 2 runs (74 to 78 atoms): 1 to 3 s each on one shared H100.", "rev-vdW-DF2 relaxation of a slab in our DFT code, 8 runs (74 to 78 atoms): 63 to 203 s each on 16 vCPUs (AMD EPYC, Intel Xeon).", "rev-vdW-DF2 single point on a slab in our DFT code, with a search for lower electronic states, 3 runs (74 to 78 atoms): 50 to 382 s each on 16 vCPUs (AMD EPYC, Intel Xeon).", "a search for a fragment's poses with the learned potential PET-MAD (70 atoms): 137 s on 16 vCPUs (AMD EPYC).", "a search for a fragment's poses among spectators with the learned potential PET-MAD (78 atoms): 254 s on 16 vCPUs (Intel Xeon).", "r²SCAN+rVV10 single point on a slab in our DFT code, with a search for lower electronic states, 2 runs (74 to 78 atoms): 137 to 234 s each on 16 vCPUs (AMD EPYC).", "optB88-vdW single point on a slab in our DFT code, with a search for lower electronic states, 2 runs (74 to 78 atoms): 63 to 78 s each on 16 vCPUs (AMD EPYC).", "RPBE single point on a slab in our DFT code, with a search for lower electronic states, 2 runs (74 to 78 atoms): 71 to 81 s each on 16 vCPUs (AMD EPYC, Intel Xeon).", "rev-vdW-DF2 force constants of an adsorbate by finite differences in our DFT code (78 atoms): 1,190 s on 16 vCPUs (Intel Xeon)."]}